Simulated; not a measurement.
{"formula": "MgPtAuZn", "space_group": "I-4m2", "property": "relaxed structure and formation energy", "method": {"name": "r²SCAN", "program": "our DFT code", "known_error": "On alloys and other crystals with few anions or none in our tests, it missed measured formation enthalpies by 0.05 eV per atom and volumes by 1.5% on average. Its competing phases and elements may have used any of our builds. Put on one zero, their energies agreed within 0.13 meV per atom in nine of ten, but about one magnetic run in fifty ended in another state."}, "notes": ["A learned potential took the relaxation's first steps, and DFT finished it. No distortion of lower symmetry was looked for, except any that an order of spins or orbitals brings, so the crystal may be unstable against one.", "The values with spin–orbit coupling rest on a further run, with no atom moved. All the others leave it out. In our tests on six compounds, our DFT code and VASP differed by 0.01 eV per atom on average in the coupling's effect on the formation energy.", "The hull is built from a list of measured and predicted phases of these elements, in the same method. Most of those were relaxed by a learned potential and then loosely by DFT, which in a few left the potential's cell as it was.", "In our tests the cohesive energies of 22 transition metals missed by 0.4 eV per atom on average, and a compound carries its elements' errors in proportion.", "The states at the Fermi level are averaged over about 0.1 eV.", "The formation energy is relative to hcp Mg, fcc Pt, fcc Au and hcp Zn.", "Our list of phases has no other structure of this formula, so none was compared."], "structure": {"cell": {"a": 4.085, "c": 7.424}, "sites": [["Mg", "2a", 0, 0, 0], ["Pt", "2c", 0, 0.5, 0.25], ["Au", "2d", 0, 0.5, 0.75], ["Zn", "2b", 0, 0, 0.5]], "relaxed_in": "r²SCAN", "before_relaxation": {"source": "a calculated one from the Alexandria database", "space_group": "I-4m2", "cell": {"a": 4.154, "c": 7.407}, "sites": [["Mg", "2a", 0, 0, 0], ["Pt", "2c", 0, 0.5, 0.25], ["Au", "2d", 0, 0.5, 0.75], ["Zn", "2b", 0, 0, 0.5]]}}, "values": {"formation_energy_eV_per_atom": -0.571, "energy_above_hull_meV_per_atom": 50, "cohesive_energy_eV_per_atom": 3.64, "band_gap_eV": 0.0, "states_at_fermi_level_per_eV_per_atom": 0.38, "unenhanced_sommerfeld_coefficient_mJ_per_K2_per_mol_of_atoms": 0.9, "density_g_per_cm3": 12.92, "volume_Å3_per_atom": 15.48, "magnetic_order": "none", "formation_energy_with_spin_orbit_eV_per_atom": -0.561, "band_gap_with_spin_orbit_eV": 0.0, "states_at_fermi_level_with_spin_orbit_per_eV_per_atom": 0.38, "dimensions_of_bonding": 3, "is_polar": false, "nearest_neighbours_Å": {"Mg–Au": 2.76, "Mg–Pt": 2.76, "Pt–Zn": 2.76}, "neighbours": {"Mg": "4 Pt at 2.76 Å, 4 Au at 2.76 Å and 4 Zn at 2.89 Å [cuboctahedron]", "Pt": "4 Mg at 2.76 Å, 4 Zn at 2.76 Å and 4 Au at 2.89 Å [cuboctahedron]", "Au": "4 Mg at 2.76 Å, 4 Zn at 2.76 Å and 4 Pt at 2.89 Å [cuboctahedron]", "Zn": "4 Pt at 2.76 Å, 4 Au at 2.76 Å and 4 Mg at 2.89 Å [cuboctahedron]"}, "lowest_mixture_of_other_formulas": [{"formula": "MgAu", "space_group": "Pm-3m", "share_of_atoms": 0.5, "formation_energy_eV_per_atom": -0.61, "structure_is_from": "the Materials Project"}, {"formula": "PtZn", "space_group": "P4/mmm", "share_of_atoms": 0.5, "formation_energy_eV_per_atom": -0.632, "structure_is_from": "the Materials Project"}], "energy_above_that_mixture_meV_per_atom": 50}, "notes_on_the_results": {"notes": ["No lower state came from starting with parallel spins."]}, "run_times": {"relaxation_and_ground_state": ["The learned potential PET-MAD, first guess at the structure, which DFT may not use (4 atoms): 9 s on 4 vCPUs (Intel Xeon).", "Our DFT code, r²SCAN single point, 4 runs (4 atoms): from 8 s (600 k-points, light settings) to 10 s (600 k-points, spin-polarised, light settings) on 4 vCPUs (AMD EPYC), summing to 36 s.", "Our DFT code, r²SCAN relaxation (4 atoms, 600 k-points, 10 steps): 20 s on 4 vCPUs (AMD EPYC).", "Our DFT code, r²SCAN relaxation (4 atoms, 3,456 k-points, 6 steps): 15 s on 16 vCPUs (AMD EPYC).", "Our DFT code, r²SCAN single point with band energies (4 atoms, 800 k-points, bands at 301 k-points): 16 s on 4 vCPUs (AMD EPYC).", "Our DFT code, r²SCAN single point with density of states (4 atoms, 14×14×14 k-mesh): 26 s on 4 vCPUs (AMD EPYC).", "Our DFT code, r²SCAN+SOC single point with density of states (4 atoms, 14×14×14 k-mesh): 21 s on 16 vCPUs (AMD EPYC).", "Together these used 17 vCPU-minutes."]}}